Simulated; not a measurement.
{"formula": "BiPdSbO6", "space_group": "P312", "property": "Raman spectrum", "method": {"name": "harmonic modes at Γ, from force constants, Born charges and Raman tensors by perturbation theory in r²SCAN, with Placzek's formula for a powder's areas at 532 nm and 300 K, off resonance", "program": "The DFT code, with our own scripts for the modes, their symmetries and their areas", "known_error": "In our tests on 40 insulators, half of 110 measured Raman lines were met within 1.4%, and nine in ten within 7%; the line of largest area was the one that is measured strongest in 8 of 10 crystals (whose spectra we took from memory), and no efficiency was set against a measured one."}, "notes": ["Strongest means of largest area. Widths aren't calculated, and a narrow line may stand taller.", "Only a few kinds of bond are examined in naming a mode's motion, so it may also stretch others.", "Polar modes are given at their transverse frequencies, with only the Raman area that is scattered within about 15 cm⁻¹ of those. Their longitudinal and oblique waves scatter at other frequencies, and are left out of the lines, the total and the shares.", "The vibrations are calculated without spin–orbit coupling, which can shift them with such heavy atoms.", "Stability away from Γ wasn't calculated.", "The remaining notes are on the crystal's structure and ground state.", "In our tests on compounds of Rh, Ir, Pd, Pt or Au with oxygen or a halogen, the gap in r²SCAN was typically 30 to 50% narrower than HSE06's, which may itself be too wide.", "With spin–orbit coupling a gap in r²SCAN is usually too narrow, so it needn't be nearer the real one than the gap without."], "caution": "Some of these results are doubtful; see the notes after them.", "values": {"lines_allowed_by_symmetry": 11, "strongest_line_cm-1": 579, "strongest_line_percent_of_area": 37, "strongest_line_efficiency_1e-9_per_cm_per_sr": 4100, "total_efficiency_1e-9_per_cm_per_sr": 11000, "lines": [{"frequency_cm-1": 109, "symmetry": "E", "area_percent_of_strongest": 5, "kinetic_energy_and_motion": "Bi 61%"}, {"frequency_cm-1": 227, "symmetry": "E", "area_percent_of_strongest": 11, "kinetic_energy_and_motion": "O 90%"}, {"frequency_cm-1": 286, "symmetry": "E", "area_percent_of_strongest": 1, "kinetic_energy_and_motion": "O 57%, Sb 37%"}, {"frequency_cm-1": 318, "symmetry": "E", "area_percent_of_strongest": 3, "kinetic_energy_and_motion": "O 53%, Pd 33%"}, {"frequency_cm-1": 331, "symmetry": "A1", "area_percent_of_strongest": "<1", "kinetic_energy_and_motion": "O 100%"}, {"frequency_cm-1": 489, "symmetry": "E", "area_percent_of_strongest": 23, "kinetic_energy_and_motion": "O 100%; stretches Sb–O"}, {"frequency_cm-1": 502, "symmetry": "E", "area_percent_of_strongest": 3, "kinetic_energy_and_motion": "O 76%, Pd 22%; stretches Pd–O"}, {"frequency_cm-1": 552, "symmetry": "E", "area_percent_of_strongest": 17, "kinetic_energy_and_motion": "O 97%; stretches Pd–O"}, {"frequency_cm-1": 579, "symmetry": "A1", "area_percent_of_strongest": 100, "kinetic_energy_and_motion": "O 100%; stretches Pd–O"}, {"frequency_cm-1": 633, "symmetry": "E", "area_percent_of_strongest": 26, "kinetic_energy_and_motion": "O 95%; stretches Sb–O"}, {"frequency_cm-1": 648, "symmetry": "A1", "area_percent_of_strongest": 83, "kinetic_energy_and_motion": "O 100%; stretches Sb–O"}], "optical_modes_by_where_symmetry_allows_them": {"Raman": "3A1", "infrared": "5A2", "Raman and infrared": "8E"}, "mean_electronic_permittivity": 6.88}, "structure": {"cell": {"a": 5.238, "c": 4.995}, "sites": [["Bi", "1a", 0, 0, 0], ["Pd", "1d", "1/3", "2/3", 0.5], ["Sb", "1f", "2/3", "1/3", 0.5], ["O", "6l", -0.001, 0.364, 0.2809]], "relaxed_in": "r²SCAN", "starting_structure": "a calculated one, made by putting other elements into a structure from the Materials Project or the Crystallography Open Database and relaxing it with the learned potential PET-OMat"}, "ground_state": {"method": "r²SCAN", "program": "dft", "energy_above_hull_meV_per_atom": 0, "magnetic_order": "none"}, "notes_on_the_results": {"notes": ["The line at 648 cm⁻¹ is 83% as strong as the strongest, so a small error could make them change places.", "In the vibration at 579 cm⁻¹, with the largest move of an atom taken as 0.1 Å, the first-order changes of length include +0.04 Å for Sb–O (1.99 Å long), −0.10 Å for Pd–O (2.00 Å long) and +0.04 Å for Bi–O (2.37 Å long).", "With a least direct gap of only 1.76 eV in r²SCAN, the Raman strengths are rough, and in our test a gap of 1.2 eV gave ZnO the wrong strongest line. They grow fast as a gap narrows, so any error in the gap shows in them, and a laser of 2.33 eV that is near the real gap, or above it, gives other strengths, by resonance."]}, "run_times": {"this_property": ["r²SCAN DFPT Γ-point phonons, permittivity and Born charges with their ground state (9 atoms, 150 k-points, further k-points of its own for the field's response): 29 s on 16 vCPUs (AMD EPYC).", "r²SCAN DFPT Raman tensors and χ⁽²⁾ with their ground state (9 atoms, 5×5×5 k-mesh, 7×7×7 k-mesh for the density and further k-points of its own for the field's response): 51 s on 16 vCPUs (AMD EPYC).", "Together these used 21 vCPU-minutes."]}}